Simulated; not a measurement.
{"formula": "TlGeCl2F", "space_group": "P2_1/m", "property": "electric field gradients and quadrupole couplings", "method": {"name": "r²SCAN+rVV10", "program": "dft", "known_error": "In our tests on 74 crystals, 83 quadrupole couplings of various elements lay typically 10% from the measured ones, and within 25% four times in five, though small ones can be far off."}, "notes": ["The gradients are for atoms at rest. Vzz is the tensor's principal value of largest size. A coupling is the size of eQVzz/h, for the isotope's tabulated quadrupole moment Q (Stone, IAEA, INDC(NDS)-0833, 2021).", "Spin–orbit coupling is left out, which can move the gradients at and beside Tl. In our tests it moved some heavy elements' by next to nothing, and Bi's in Bi₂Se₃ by over half.", "We haven't compared a gradient at Tl with measurement, so the known error doesn't cover it.", "The remaining notes are on the crystal's structure and ground state.", "Without spin–orbit coupling, the gap in r²SCAN+rVV10 of a halide of Tl or Pb is typically about 10% too narrow.", "With spin–orbit coupling a gap in r²SCAN+rVV10 is usually too narrow, so it needn't be nearer the real one than the gap without."], "structure": {"cell": {"a": 5.156, "b": 7.414, "c": 7.767, "beta": 112.08}, "sites": [["Tl", "2e", 0.1407, 0.25, 0.2996], ["Ge", "2e", 0.5051, 0.25, 0.9154], ["Cl", "4f", 0.3608, 0.0173, 0.6914], ["F", "2e", 0.1742, 0.25, 0.9463]], "relaxed_in": "r²SCAN+rVV10", "starting_structure": "a calculated one, made by putting other elements into a structure from the Materials Project or the Crystallography Open Database and relaxing it with the learned potential PET-OMat"}, "values": {"sites": {"Tl": {"Vzz_1e21_V_per_m2": 3.51, "asymmetry": 0.65}, "Ge": {"Vzz_1e21_V_per_m2": -15.2, "asymmetry": 0.11, "isotope": "73Ge", "quadrupole_coupling_size_MHz": 72.2, "highest_NQR_line_MHz": 12.0}, "Cl": {"Vzz_1e21_V_per_m2": 11.5, "asymmetry": 0.12, "Vzz_axis": "towards a neighbouring Ge", "isotope": "35Cl", "quadrupole_coupling_size_MHz": 22.7, "highest_NQR_line_MHz": 11.4}, "F": {"Vzz_1e21_V_per_m2": 11.3, "asymmetry": 0.01}}}, "ground_state": {"method": "r²SCAN+rVV10", "program": "dft", "energy_above_hull_meV_per_atom": 65, "magnetic_order": "none"}, "notes_on_the_results": {"notes": ["Among the atoms of Cl, Vzz lies along 2 different directions.", "By Löwdin's projections, Cl's p orbital along the axis of Vzz holds 1.63 electrons, and the two across it 1.87 each on average. These counts move charge from anions to cations, so they compare only between sites with like neighbours, and to about 0.03 electron. In our tests such counts followed large changes of a gradient, but not always those of about 10%."]}, "run_times": {"this_property": ["r²SCAN+rVV10 single point with electric field gradients (10 atoms, 144 k-points): 9 s on 16 vCPUs (Intel Xeon).", "r²SCAN+rVV10 single point (10 atoms, 144 k-points): 14 s on 16 vCPUs (Intel Xeon).", "Together these used 6.1 vCPU-minutes."]}}